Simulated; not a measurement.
{"formula": "La3Se4", "space_group": "I-43d", "property": "sound speeds, the Debye temperature, and rough estimates of the thermal conductivity", "method": {"name": "Christoffel's equation for sound, starting from the crystal as relaxed in r²SCAN", "program": "VASP 6.6.1", "run_in": "r²SCAN", "by_quantity": ["Debye temperature, longitudinal speed of sound, transverse speed of sound: r²SCAN, from the elastic constants"], "in_general": "The elastic constants, from strained cells in the ground state's own method, give the speeds and the Debye temperature. Cahill's model gives the conductivity of a glass, and Slack's formula a rough one for the crystal, with no scattering calculated and the anharmonicity guessed from Poisson's ratio. In our test on 51 measured crystals, with r²SCAN's elastic constants, Slack's was typically off by a factor of 2.6, either way. The ground state's own program gives the stresses. Our own scripts fit the elastic constants to them, and apply the published formulas."}, "caution": "Some of these results are doubtful; see the notes after them.", "structure": {"cell": {"a": 9.104}, "sites": [["La", "12a", 0.375, 0, 0.25], ["Se", "16c", 0.0743, 0.0743, 0.0743]], "relaxed_in": "r²SCAN", "starting_structure": "a measured one from the Crystallography Open Database"}, "values": {"longitudinal_sound_speed_of_a_polycrystal_in_km/s": 3.91, "shear_sound_speed_of_a_polycrystal_in_km/s": 1.89, "Debye_mean_of_the_sound_speeds_in_km/s": 2.12, "highest_sound_speed_in_any_direction_in_km/s": 3.93, "lowest_sound_speed_in_any_direction_in_km/s": 1.85, "acoustic_impedance_of_a_polycrystal_in_MRayl": 25.2, "Debye_temperature_from_the_elastic_constants_in_K": 211, "least_lattice_thermal_conductivity_at_300_K_by_Cahill's_model_in_W/(m_K)": 0.46, "lattice_thermal_conductivity_at_300_K_by_Slack's_formula_in_W/(m_K)": null}, "notes_on_the_results": {"notes": ["Sound, from the elastic constants by VASP's r²SCAN: in a polycrystal 3.91 km/s lengthwise and 1.89 in shear, from a bulk modulus of 68.1 GPa, a shear modulus of 23.0 GPa and a density of 6.45 g/cm³. Its acoustic impedance is 25.2 MRayl.", "The three waves' speeds in km/s are 3.89, 1.91 and 1.91 along a. Over all directions they range from 1.85 to 3.93.", "Debye temperature: 211 K, from a mean speed of 2.12 km/s, which is over the single crystal's directions and weights the slowest waves most.", "Cahill's model gives 0.46 W/(m K) at 300 K for the conductivity that its lattice would have as a glass, which is roughly the least that it could have.", "In r²SCAN it is a metal, whose electrons carry and scatter heat, so Slack's estimate is left out.", "A strain moves atoms by up to 0.09 Å, so a constant may depend on the strain's size."]}, "run_times": {"this_calculation": ["The learned potential PET-OMat, finite-difference Hessian to precondition DFT's relaxation, 3 runs (14 atoms): 8 to 10 s each on 4 vCPUs (Intel Xeon), summing to 28 s.", "VASP, r²SCAN relaxation in a fixed cell for the elastic constants, 2 runs (14 atoms, 8×8×8 k-mesh): 27 min (5 steps) and 36 min (6 steps) on 32 vCPUs.", "VASP, r²SCAN relaxation in a fixed cell for the elastic constants (14 atoms, 8×8×8 k-mesh, 2 steps): 11 min on 16 vCPUs (AMD EPYC).", "VASP, r²SCAN single point for the elastic constants (14 atoms, 8×8×8 k-mesh): 3.5 min on 16 vCPUs (Intel Xeon).", "Together these used 37 vCPU-hours."]}}